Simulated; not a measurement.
{"formula": "ThC2", "space_group": "C2/c", "property": "shifts of the vibrations at Γ with pressure", "method": {"name": "harmonic modes at Γ, from force constants by perturbation theory in r²SCAN, in cells with 2% less and more volume, with the shape and atoms relaxed", "program": "The DFT code, with our own scripts for the modes and their slopes", "known_error": "In our only test on a metal, Sb, the slope was nearly twice the measured one, while in 14 insulators without moments, half of 62 measured slopes, all under 10 cm⁻¹ per GPa, were met within 0.4."}, "notes": ["A Grüneisen parameter is −d ln ν/d ln V, and a slope is that times the frequency over the bulk modulus, both at zero pressure and 0 K.", "In our tests, two codes' Grüneisen parameters differed by up to 0.15 for lines above 170 cm⁻¹, and mostly by up to 0.4 for those from 90 to 150, and none under 90 was compared. For a line near 90 cm⁻¹ that pressure softens fast, they were −5.9 and −4.4.", "In our tests on 20 non-magnetic metals in r²SCAN, 1.5 times the k-points along each axis changed the highest line's Grüneisen parameter by 3% or less in 18, and by 10 and 14% in the other two.", "The cell's angles change too, so the axes' changes needn't add up to the volume's.", "The k-points can move a metal's low modes far: in our tests a denser mesh raised one by half in one metal, and made a large imaginary one real in another.", "The vibrations are calculated without spin–orbit coupling, which can shift them with such heavy atoms."], "caution": "Some of these results are doubtful; see the notes after them.", "structure": {"cell": {"a": 6.732, "b": 4.255, "c": 6.749, "beta": 103.49}, "sites": [["Th", "4e", 0, 0.2109, 0.25], ["C", "8f", 0.1992, 0.3673, 0.947]], "relaxed_in": "r²SCAN", "starting_structure": "a calculated one from the Materials Project"}, "values": {"highest_mode_slope_cm-1_per_GPa": 2.9, "highest_mode_gruneisen_parameter": 0.23, "least_gruneisen_parameter_of_modes_from_50_cm-1": 0.23, "modes": [{"frequency_cm-1": 82, "symmetry": "Bg", "allowed_in": "Raman", "gruneisen_parameter": 1.8, "slope_cm-1_per_GPa": 1.2, "kinetic_energy_and_motion": "Th 99%"}, {"frequency_cm-1": 99, "symmetry": "Bg", "allowed_in": "Raman", "gruneisen_parameter": 2.4, "slope_cm-1_per_GPa": 2.0, "kinetic_energy_and_motion": "Th 100%"}, {"frequency_cm-1": 112, "symmetry": "Ag", "allowed_in": "Raman", "gruneisen_parameter": 1.1, "slope_cm-1_per_GPa": 1.0, "kinetic_energy_and_motion": "Th 99%"}, {"frequency_cm-1": 259, "symmetry": "Bu", "allowed_in": "infrared", "gruneisen_parameter": 2.47, "slope_cm-1_per_GPa": 5.2, "kinetic_energy_and_motion": "C 95%; shifts C₂ groups"}, {"frequency_cm-1": 291, "symmetry": "Au", "allowed_in": "infrared", "gruneisen_parameter": 2.4, "slope_cm-1_per_GPa": 5.7, "kinetic_energy_and_motion": "C 95%; shifts C₂ groups"}, {"frequency_cm-1": 349, "symmetry": "Bu", "allowed_in": "infrared", "gruneisen_parameter": 1.09, "slope_cm-1_per_GPa": 3.1, "kinetic_energy_and_motion": "C 91%; shifts C₂ groups"}, {"frequency_cm-1": 370, "symmetry": "Bg", "allowed_in": "Raman", "gruneisen_parameter": 0.65, "slope_cm-1_per_GPa": 2.0, "kinetic_energy_and_motion": "C 100%; turns C₂ groups"}, {"frequency_cm-1": 379, "symmetry": "Au", "allowed_in": "infrared", "gruneisen_parameter": 0.82, "slope_cm-1_per_GPa": 2.5, "kinetic_energy_and_motion": "C 99%; shifts C₂ groups"}, {"frequency_cm-1": 400, "symmetry": "Ag", "allowed_in": "Raman", "gruneisen_parameter": 0.76, "slope_cm-1_per_GPa": 2.5, "kinetic_energy_and_motion": "C 100%; turns C₂ groups"}, {"frequency_cm-1": 463, "symmetry": "Ag", "allowed_in": "Raman", "gruneisen_parameter": 0.28, "slope_cm-1_per_GPa": 1.1, "kinetic_energy_and_motion": "C 100%; turns C₂ groups"}, {"frequency_cm-1": 464, "symmetry": "Bu", "allowed_in": "infrared", "gruneisen_parameter": 0.75, "slope_cm-1_per_GPa": 2.9, "kinetic_energy_and_motion": "C 96%; shifts C₂ groups"}, {"frequency_cm-1": 473, "symmetry": "Bg", "allowed_in": "Raman", "gruneisen_parameter": 0.45, "slope_cm-1_per_GPa": 1.7, "kinetic_energy_and_motion": "C 99%; turns C₂ groups"}, {"frequency_cm-1": 506, "symmetry": "Au", "allowed_in": "infrared", "gruneisen_parameter": 0.69, "slope_cm-1_per_GPa": 2.9, "kinetic_energy_and_motion": "C 97%; shifts C₂ groups"}, {"frequency_cm-1": 1458, "symmetry": "Bg", "allowed_in": "Raman", "gruneisen_parameter": 0.27, "slope_cm-1_per_GPa": 3.2, "kinetic_energy_and_motion": "C 100%; stretches C–C"}, {"frequency_cm-1": 1552, "symmetry": "Ag", "allowed_in": "Raman", "gruneisen_parameter": 0.23, "slope_cm-1_per_GPa": 2.9, "kinetic_energy_and_motion": "C 100%; stretches C–C"}], "bulk_modulus_GPa": 122, "percent_change_of_axes_for_1_percent_of_volume": {"a": 0.32, "b": 0.3, "c": 0.33}}, "ground_state": {"method": "r²SCAN", "program": "dft", "energy_above_hull_meV_per_atom": 0, "magnetic_order": "none"}, "notes_on_the_results": {"notes": ["If it's really a metal, free electrons largely hide the infrared lines.", "A separate calculation of its harmonic spectrum, by frozen waves, found no imaginary mode at its own wavevectors.", "The remaining notes are on the crystal's structure and ground state.", "Learned potentials relaxed some other structures of this formula and put them higher, and DFT didn't calculate them, so one may still be lower."]}, "run_times": {"this_property": ["r²SCAN relaxation in a fixed cell, 5 runs (6 atoms, 1,014 k-points): from 6 s (1 step) to 17 s (4 steps) on 16 vCPUs (AMD EPYC), summing to 61 s.", "r²SCAN relaxation in a fixed cell, 2 runs (6 atoms, 1,014 k-points): 8 s (2 steps) and 13 s (1 step) on 16 vCPUs (Intel Xeon).", "r²SCAN DFPT Γ-point phonons with their ground state, 3 runs (6 atoms, 1,014 k-points): 4.0 to 5.8 min each on 16 vCPUs (Intel Xeon), summing to 15 min.", "Together these used 4.3 vCPU-hours."]}}